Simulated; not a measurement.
{"formula": "MnRhAs2", "space_group": "P-3m1", "property": "Bader charges", "method": {"name": "r²SCAN, with Bader's analysis of the density", "program": "our DFT code", "known_error": "In our tests on over 100 crystals, our DFT code's and VASP's mean charges of an element differed by 0.01 e in the median, and by about 0.3 e at most, in perchlorates, where our DFT code's match a calculation with all the electrons."}, "notes": ["A Bader charge is not an oxidation state: in a salt it's usually smaller, and in an alloy it also counts how the atoms share the space.", "Our own script averages the atoms' charges, and gives any maximum of the density on a bond between two like atoms of a non-metal or metalloid to those atoms.", "Electrons between the atoms, as in an electride, count as an atom's unless the density has a maximum there.", "The remaining notes are on the crystal's structure and ground state.", "r²SCAN can give a metal moments that are too large, or that the real one lacks, and can choose the wrong order."], "caution": "The crystal's structure or ground state is in some doubt; see the notes after the results.", "values": {"mean_charges_e": {"Mn": 0.96, "Rh": -0.19, "As": -0.39}, "mean_basin_volumes_Å3": {"Mn": 11.6, "Rh": 16.2, "As": 20.2}}, "structure": {"cell": {"a": 3.823, "c": 5.393}, "sites": [["Mn", "1a", 0, 0, 0], ["Rh", "1b", 0, 0, 0.5], ["As", "2d", "1/3", "2/3", 0.2717]], "relaxed_in": "r²SCAN", "starting_structure": "a calculated one from the Open Quantum Materials Database"}, "ground_state": {"method": "r²SCAN", "program": "our DFT code", "energy_above_hull_meV_per_atom": 57, "magnetic_order": "ferromagnetic", "kind_of_order_is_decided_in_this_method": false}, "notes_on_the_results": {"notes": ["The remaining notes are on the crystal's structure and ground state.", "The crystal's relaxation moved far from the starting structure.", "The crystal's relaxation began in space group P2_1/m with 8 atoms in the primitive cell, and ended within 0.03 Å of the higher symmetry of space group P-3m1.", "The magnetic order is undecided, since the lowest states are too close to rank with confidence."]}, "run_times": {"this_property": ["Our DFT code, r²SCAN single point with Bader charges (8 atoms, 768 k-points, spin-polarised): 63 s on 16 vCPUs (Intel Xeon)."]}}